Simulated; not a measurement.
{"material": "amorphous Be₀.₇Ga₀.₃O₁.₁₅ on GaN", "family": "amorphous insulators on GaN and silicon carbide", "design": {"channel": "GaN", "host": "Be", "guest": "Ga", "share": 0.3, "nitrogen": 0}, "what": "one periodic stack of amorphous Be₀.₇Ga₀.₃O₁.₁₅ and GaN(0001), with two interfaces", "formula": "Be47Ga140H18N120O86", "method": "Quenched from the melt with the learned potential PET-MAD, and partly relaxed in r²SCAN with the channel's inner planes held. The barriers use this stack's line-up, HSE06 edges for the channel, and dielectric-dependent PBE0 edges for the vibrating glass. The channel is two mirrored halves, whose backs are capped with hydrogen and face each other across a gap.", "check_against_measurements": {"summary": "Barriers for holes were compared with 18 photoemission values from three groups, mostly of simple oxides on GaN. A change of insulator within one group's values was 0.63 eV off, against 1.03 eV for predicting no change, but among the metal oxides alone it was hardly better than predicting no change. Barriers for electrons failed the same check (1.6 eV off, no better than no change), and oxynitrides, the interface's own dipole and the other properties are unchecked.", "properties": {"barrier for holes": {"bar": "missed, with an error in a change of 0.63 eV, where 0.5 was allowed and predicting no change gives 1.03", "least_change_taken_as_resolved": "0.65 eV"}}, "failed": {"barrier for electrons": "an error in a change of 1.63 eV, against a bar of 0.50 and 1.60 for predicting no change"}}, "known_limit": "Against 12 measured cases on GaN and SiC, ten of this method's conduction edges were within about 0.8 eV, as often high as low. MgO's was about 3 eV too low, and that of an oxide of Al and Ti 1.5 eV too high. So a change in the barrier for electrons between insulators was no better than predicting none.", "caveats": ["By our own rule, a cell is partly crystallised if its cations' strongest Bragg peak is over half a perfect crystal's. Glassy ones have 0.15 to 0.4 of it, and some lie between.", "The hybrid's gaps of these glasses can miss those of real films by about 2 eV either way. Silica's is 9.9 eV against a measured 8.9 (Afanas'ev and Stesmans, 2000), and MgO's barriers on GaN are 2.3 eV for holes and 0.1 for electrons, against a measured 1.2 and 2.8 (Supardan and colleagues, 2019)."], "quench_ps": 14.7, "partly_crystallised": false, "strongest_bragg_peak_of_the_cations": 0.133, "barriers_ev": {"electrons": 2.041, "holes": 1.283}, "r2scan_gap_at_one_k_point_ev": 1.634, "largest_force_left_ev_angstrom": 0.054, "structure_from_learned_potential": {"lattice_angstrom": [[9.567, 5.524, 0.0], [-9.567, 5.524, 0.0], [0.0, 0.0, 46.17]], "sites_fractional": [["Ga", 0.0023, 0.4994, 0.6063], ["Ga", 0.1639, 0.8267, 0.6075], ["Ga", 0.004, 0.0055, 0.6078], ["Ga", 0.1695, 0.3352, 0.6044], ["Ga", 0.3386, 0.6692, 0.6062], ["Ga", 0.3347, 0.1534, 0.6107], ["Ga", 0.5022, 0.4944, 0.6096], ["Ga", 0.6666, 0.8308, 0.6074], ["Ga", 0.5031, 0.9973, 0.6053], ["Ga", 0.674, 0.3315, 0.6068], ["Ga", 0.8372, 0.6661, 0.6074], ["Ga", 0.8339, 0.1659, 0.6063], ["N", 0.1692, 0.6645, 0.5929], ["N", 0.3318, 0.9918, 0.5934], ["N", 0.1754, 0.1672, 0.5945], ["N", 0.3411, 0.5013, 0.594], ["N", 0.5032, 0.8315, 0.5923], ["N", 0.5002, 0.3256, 0.596], ["N", 0.6671, 0.6622, 0.5949], ["N", 0.8346, 0.9989, 0.5938], ["N", 0.6692, 0.1658, 0.5927], ["N", 0.8365, 0.5002, 0.5927], ["N", 0.0002, 0.8363, 0.5942], ["N", 0.9986, 0.3321, 0.5921], ["Ga", 0.167, 0.6666, 0.5511], ["Ga", 0.3327, 0.9992, 0.5514], ["Ga", 0.1684, 0.1661, 0.5518], ["Ga", 0.3353, 0.5008, 0.5514], ["Ga", 0.5005, 0.8332, 0.5507], ["Ga", 0.4992, 0.3317, 0.5525], ["Ga", 0.6664, 0.6657, 0.552], ["Ga", 0.8334, 0.9997, 0.5514], ["Ga", 0.6674, 0.167, 0.5508], ["Ga", 0.8339, 0.5002, 0.551], ["Ga", 1.0, 0.8339, 0.5517], ["Ga", 0.9992, 0.3334, 0.5506], ["N", 0.0, 0.5, 0.5376], ["N", 0.1667, 0.8333, 0.5376], ["N", 0.0, 0.0, 0.5376], ["N", 0.1667, 0.3333, 0.5376], ["N", 0.3333, 0.6667, 0.5376], ["N", 0.3333, 0.1667, 0.5376], ["N", 0.5, 0.5, 0.5376], ["N", 0.6667, 0.8333, 0.5376], ["N", 0.5, 0.0, 0.5376], ["N", 0.6667, 0.3333, 0.5376], ["N", 0.8333, 0.6667, 0.5376], ["N", 0.8333, 0.1667, 0.5376], ["Ga", 0.0, 0.5, 0.4952], ["Ga", 0.1667, 0.8333, 0.4952], ["Ga", 0.0, 0.0, 0.4952], ["Ga", 0.1667, 0.3333, 0.4952], ["Ga", 0.3333, 0.6667, 0.4952], ["Ga", 0.3333, 0.1667, 0.4952], ["Ga", 0.5, 0.5, 0.4952], ["Ga", 0.6667, 0.8333, 0.4952], ["Ga", 0.5, 0.0, 0.4952], ["Ga", 0.6667, 0.3333, 0.4952], ["Ga", 0.8333, 0.6667, 0.4952], ["Ga", 0.8333, 0.1667, 0.4952], ["N", 0.1667, 0.6667, 0.4813], ["N", 0.3333, 1.0, 0.4813], ["N", 0.1667, 0.1667, 0.4813], ["N", 0.3333, 0.5, 0.4813], ["N", 0.5, 0.8333, 0.4813], ["N", 0.5, 0.3333, 0.4813], ["N", 0.6667, 0.6667, 0.4813], ["N", 0.8333, 1.0, 0.4813], ["N", 0.6667, 0.1667, 0.4813], ["N", 0.8333, 0.5, 0.4813], ["N", 0.0, 0.8333, 0.4813], ["N", 1.0, 0.3333, 0.4813], ["Ga", 0.1667, 0.6667, 0.4389], ["Ga", 0.3333, 1.0, 0.4389], ["Ga", 0.1667, 0.1667, 0.4389], ["Ga", 0.3333, 0.5, 0.4389], ["Ga", 0.5, 0.8333, 0.4389], ["Ga", 0.5, 0.3333, 0.4389], ["Ga", 0.6667, 0.6667, 0.4389], ["Ga", 0.8333, 1.0, 0.4389], ["Ga", 0.6667, 0.1667, 0.4389], ["Ga", 0.8333, 0.5, 0.4389], ["Ga", 0.0, 0.8333, 0.4389], ["Ga", 1.0, 0.3333, 0.4389], ["N", 0.0, 0.5, 0.4251], ["N", 0.1667, 0.8333, 0.4251], ["N", 0.0, 0.0, 0.4251], ["N", 0.1667, 0.3333, 0.4251], ["N", 0.3333, 0.6667, 0.4251], ["N", 0.3333, 0.1667, 0.4251], ["N", 0.5, 0.5, 0.4251], ["N", 0.6667, 0.8333, 0.4251], ["N", 0.5, 0.0, 0.4251], ["N", 0.6667, 0.3333, 0.4251], ["N", 0.8333, 0.6667, 0.4251], ["N", 0.8333, 0.1667, 0.4251], ["Ga", 0.0, 0.5, 0.3827], ["Ga", 0.1667, 0.8333, 0.3827], ["Ga", 0.0, 0.0, 0.3827], ["Ga", 0.1667, 0.3333, 0.3827], ["Ga", 0.3333, 0.6667, 0.3827], ["Ga", 0.3333, 0.1667, 0.3827], ["Ga", 0.5, 0.5, 0.3827], ["Ga", 0.6667, 0.8333, 0.3827], ["Ga", 0.5, 0.0, 0.3827], ["Ga", 0.6667, 0.3333, 0.3827], ["Ga", 0.8333, 0.6667, 0.3827], ["Ga", 0.8333, 0.1667, 0.3827], ["N", 0.1667, 0.6667, 0.3688], ["N", 0.3333, 1.0, 0.3688], ["N", 0.1667, 0.1667, 0.3688], ["N", 0.3333, 0.5, 0.3688], ["N", 0.5, 0.8333, 0.3688], ["N", 0.5, 0.3333, 0.3688], ["N", 0.6667, 0.6667, 0.3688], ["N", 0.8333, 1.0, 0.3688], ["N", 0.6667, 0.1667, 0.3688], ["N", 0.8333, 0.5, 0.3688], ["N", 0.0, 0.8333, 0.3688], ["N", 1.0, 0.3333, 0.3688], ["H", 0.3333, 1.0, 0.3467], ["H", 0.1667, 0.1667, 0.3467], ["H", 0.3333, 0.5, 0.3467], ["H", 0.5, 0.8333, 0.3467], ["H", 0.6667, 0.6667, 0.3467], ["H", 0.6667, 0.1667, 0.3467], ["H", 0.8333, 0.5, 0.3467], ["H", 0.0, 0.8333, 0.3467], ["H", 1.0, 0.3333, 0.3467], ["Ga", 0.9958, 0.4995, 0.9999], ["Ga", 0.1699, 0.8356, 0.9983], ["Ga", 0.9958, 0.0013, 0.9998], ["Ga", 0.1607, 0.3301, 0.0046], ["Ga", 0.3366, 0.6709, 0.9983], ["Ga", 0.3277, 0.1609, 0.0019], ["Ga", 0.499, 0.4929, 0.9986], ["Ga", 0.6642, 0.8303, 0.9993], ["Ga", 0.5014, 0.0015, 0.0013], ["Ga", 0.6624, 0.332, 0.9998], ["Ga", 0.8348, 0.6661, 0.9991], ["Ga", 0.8273, 0.1639, 0.0029], ["N", 0.1671, 0.6669, 0.0125], ["N", 0.3332, 0.9979, 0.0147], ["N", 0.162, 0.162, 0.0159], ["N", 0.3349, 0.5021, 0.0124], ["N", 0.5016, 0.8342, 0.0143], ["N", 0.4956, 0.3286, 0.0145], ["N", 0.6648, 0.6616, 0.0126], ["N", 0.8278, 0.9964, 0.0148], ["N", 0.6634, 0.1683, 0.0148], ["N", 0.8282, 0.4985, 0.0138], ["N", 0.0023, 0.8346, 0.0125], ["N", 0.9946, 0.334, 0.015], ["Ga", 0.1672, 0.6672, 0.0554], ["Ga", 0.3331, 0.9993, 0.0566], ["Ga", 0.1659, 0.1649, 0.0573], ["Ga", 0.3352, 0.5019, 0.0558], ["Ga", 0.5006, 0.8334, 0.0562], ["Ga", 0.4997, 0.333, 0.0564], ["Ga", 0.6667, 0.6659, 0.0555], ["Ga", 0.8326, 0.9989, 0.0566], ["Ga", 0.6658, 0.1671, 0.0568], ["Ga", 0.8324, 0.4998, 0.056], ["Ga", 0.0008, 0.8337, 0.0555], ["Ga", 0.999, 0.334, 0.057], ["N", 0.0, 0.5, 0.0701], ["N", 0.1667, 0.8333, 0.0701], ["N", 0.0, 0.0, 0.0701], ["N", 0.1667, 0.3333, 0.0701], ["N", 0.3333, 0.6667, 0.0701], ["N", 0.3333, 0.1667, 0.0701], ["N", 0.5, 0.5, 0.0701], ["N", 0.6667, 0.8333, 0.0701], ["N", 0.5, 0.0, 0.0701], ["N", 0.6667, 0.3333, 0.0701], ["N", 0.8333, 0.6667, 0.0701], ["N", 0.8333, 0.1667, 0.0701], ["Ga", 0.0, 0.5, 0.1125], ["Ga", 0.1667, 0.8333, 0.1125], ["Ga", 0.0, 0.0, 0.1125], ["Ga", 0.1667, 0.3333, 0.1125], ["Ga", 0.3333, 0.6667, 0.1125], ["Ga", 0.3333, 0.1667, 0.1125], ["Ga", 0.5, 0.5, 0.1125], ["Ga", 0.6667, 0.8333, 0.1125], ["Ga", 0.5, 0.0, 0.1125], ["Ga", 0.6667, 0.3333, 0.1125], ["Ga", 0.8333, 0.6667, 0.1125], ["Ga", 0.8333, 0.1667, 0.1125], ["N", 0.1667, 0.6667, 0.1264], ["N", 0.3333, 1.0, 0.1264], ["N", 0.1667, 0.1667, 0.1264], ["N", 0.3333, 0.5, 0.1264], ["N", 0.5, 0.8333, 0.1264], ["N", 0.5, 0.3333, 0.1264], ["N", 0.6667, 0.6667, 0.1264], ["N", 0.8333, 1.0, 0.1264], ["N", 0.6667, 0.1667, 0.1264], ["N", 0.8333, 0.5, 0.1264], ["N", 0.0, 0.8333, 0.1264], ["N", 1.0, 0.3333, 0.1264], ["Ga", 0.1667, 0.6667, 0.1688], ["Ga", 0.3333, 1.0, 0.1688], ["Ga", 0.1667, 0.1667, 0.1688], ["Ga", 0.3333, 0.5, 0.1688], ["Ga", 0.5, 0.8333, 0.1688], ["Ga", 0.5, 0.3333, 0.1688], ["Ga", 0.6667, 0.6667, 0.1688], ["Ga", 0.8333, 1.0, 0.1688], ["Ga", 0.6667, 0.1667, 0.1688], ["Ga", 0.8333, 0.5, 0.1688], ["Ga", 0.0, 0.8333, 0.1688], ["Ga", 1.0, 0.3333, 0.1688], ["N", 0.0, 0.5, 0.1826], ["N", 0.1667, 0.8333, 0.1826], ["N", 0.0, 0.0, 0.1826], ["N", 0.1667, 0.3333, 0.1826], ["N", 0.3333, 0.6667, 0.1826], ["N", 0.3333, 0.1667, 0.1826], ["N", 0.5, 0.5, 0.1826], ["N", 0.6667, 0.8333, 0.1826], ["N", 0.5, 0.0, 0.1826], ["N", 0.6667, 0.3333, 0.1826], ["N", 0.8333, 0.6667, 0.1826], ["N", 0.8333, 0.1667, 0.1826], ["Ga", 0.0, 0.5, 0.225], ["Ga", 0.1667, 0.8333, 0.225], ["Ga", 0.0, 0.0, 0.225], ["Ga", 0.1667, 0.3333, 0.225], ["Ga", 0.3333, 0.6667, 0.225], ["Ga", 0.3333, 0.1667, 0.225], ["Ga", 0.5, 0.5, 0.225], ["Ga", 0.6667, 0.8333, 0.225], ["Ga", 0.5, 0.0, 0.225], ["Ga", 0.6667, 0.3333, 0.225], ["Ga", 0.8333, 0.6667, 0.225], ["Ga", 0.8333, 0.1667, 0.225], ["N", 0.1667, 0.6667, 0.2389], ["N", 0.3333, 1.0, 0.2389], ["N", 0.1667, 0.1667, 0.2389], ["N", 0.3333, 0.5, 0.2389], ["N", 0.5, 0.8333, 0.2389], ["N", 0.5, 0.3333, 0.2389], ["N", 0.6667, 0.6667, 0.2389], ["N", 0.8333, 1.0, 0.2389], ["N", 0.6667, 0.1667, 0.2389], ["N", 0.8333, 0.5, 0.2389], ["N", 0.0, 0.8333, 0.2389], ["N", 1.0, 0.3333, 0.2389], ["H", 0.3333, 1.0, 0.261], ["H", 0.1667, 0.1667, 0.261], ["H", 0.3333, 0.5, 0.261], ["H", 0.5, 0.8333, 0.261], ["H", 0.6667, 0.6667, 0.261], ["H", 0.6667, 0.1667, 0.261], ["H", 0.8333, 0.5, 0.261], ["H", 0.0, 0.8333, 0.261], ["H", 1.0, 0.3333, 0.261], ["O", 0.9016, 0.2051, 0.7378], ["Ga", 0.6906, 0.4913, 0.6628], ["O", 0.6971, 0.1823, 0.9065], ["O", 0.9719, 0.5791, 0.9134], ["Ga", 0.778, 0.148, 0.8124], ["Be", 0.3018, 0.3634, 0.8799], ["Be", 0.0623, 0.65, 0.8874], ["O", 0.1014, 0.3366, 0.778], ["O", 0.6901, 0.0777, 0.7769], ["Be", 0.3065, 0.0071, 0.7988], ["O", 0.7679, 0.0035, 0.8715], ["O", 0.1406, 0.2975, 0.9657], ["O", 0.1579, 0.611, 0.8671], ["Be", 0.497, 0.2832, 0.8775], ["O", 0.3301, 0.0846, 0.6493], ["O", 0.1822, 0.2789, 0.7342], ["Be", 0.0354, 0.4289, 0.7847], ["O", 0.3318, 0.2393, 0.8686], ["Be", 0.3602, 0.8599, 0.9544], ["O", 0.2993, 0.5671, 0.7475], ["Ga", 0.8471, 0.482, 0.7159], ["O", 0.4236, 0.5098, 0.8735], ["Ga", 0.6556, 0.1585, 0.9434], ["Ga", 0.0171, 0.9184, 0.7753], ["O", 0.8681, 0.8296, 0.9053], ["Ga", 0.2588, 0.1888, 0.7582], ["O", 0.48, 0.5177, 0.818], ["Be", 0.2626, 0.6191, 0.8052], ["Be", 0.9965, 0.6563, 0.6597], ["Be", 0.2194, 0.1306, 0.8448], ["Be", 0.5299, 0.0011, 0.771], ["O", 0.0085, 0.0576, 0.647], ["Be", 0.8149, 0.3021, 0.6621], ["O", 0.3675, 0.8854, 0.8489], ["O", 0.6046, 0.4277, 0.8592], ["Be", 0.4969, 0.4804, 0.786], ["Be", 0.0317, 0.9896, 0.6758], ["O", 0.2239, 0.8718, 0.9585], ["O", 0.22, 0.0319, 0.9113], ["O", 0.0183, 0.2197, 0.6893], ["Ga", 0.3325, 0.163, 0.6912], ["O", 0.4251, 0.9746, 0.795], ["O", 0.6387, 0.308, 0.9594], ["O", 0.6973, 0.5059, 0.7029], ["O", 0.621, 0.9907, 0.8323], ["Be", 0.0631, 0.1988, 0.799], ["O", 0.441, 0.7581, 0.7071], ["O", 0.4782, 0.4341, 0.959], ["O", 0.2482, 0.3041, 0.9115], ["Be", 0.5189, 0.497, 0.8508], ["O", 0.2218, 0.7661, 0.7339], ["Ga", 0.4861, 0.8422, 0.6673], ["O", 0.3534, 0.9118, 0.6842], ["Ga", 0.6831, 0.1239, 0.8703], ["O", 0.1421, 0.354, 0.6425], ["O", 0.8915, 0.9227, 0.6902], ["O", 0.1359, 0.3432, 0.8689], ["Ga", 0.2949, 0.3102, 0.9486], ["O", 0.8691, 0.5386, 0.7543], ["Be", 0.5387, 0.3425, 0.9415], ["Ga", 0.5387, 0.1638, 0.7267], ["O", 0.7141, 0.3462, 0.6467], ["O", 0.1264, 0.8008, 0.6468], ["Ga", 0.969, 0.1861, 0.9447], ["Be", 0.5128, 0.7495, 0.941], ["Be", 0.2971, 0.3961, 0.8137], ["O", 0.618, 0.5593, 0.7646], ["O", 0.1265, 0.8042, 0.8783], ["Be", 0.6037, 0.8458, 0.7144], ["O", 0.5231, 0.4779, 0.6505], ["Be", 0.78, 0.3897, 0.7726], ["Be", 0.3507, 0.5877, 0.7146], ["O", 0.2888, 0.0558, 0.8285], ["O", 0.0346, 0.3648, 0.9229], ["Be", 0.5042, 0.6683, 0.8822], ["Be", 0.3938, 0.0365, 0.8469], ["Be", 0.4542, 0.8901, 0.8206], ["O", 0.213, 0.0114, 0.7734], ["Ga", 0.7935, 0.61, 0.7814], ["Ga", 0.6719, 0.3448, 0.8359], ["O", 0.3412, 0.6757, 0.6468], ["O", 0.8562, 0.6846, 0.9585], ["Be", 0.2334, 0.7759, 0.8624], ["Be", 0.3074, 0.1911, 0.9023], ["Be", 0.8524, 0.8552, 0.7195], ["Be", 0.9227, 0.255, 0.7071], ["O", 0.702, 0.2843, 0.7446], ["O", 0.9561, 0.0013, 0.9608], ["Be", 0.0905, 0.2955, 0.9017], ["Be", 0.7924, 0.2096, 0.758], ["O", 0.9866, 0.1368, 0.9085], ["Be", 0.2326, 0.923, 0.6658], ["Be", 0.1794, 0.4939, 0.8556], ["Ga", 0.0902, 0.8016, 0.7181], ["Be", 0.1771, 0.3172, 0.7004], ["O", 0.2953, 0.1466, 0.9621], ["O", 0.074, 0.0202, 0.8637], ["O", 0.2347, 0.4928, 0.8244], ["O", 0.1896, 0.2368, 0.823], ["O", 0.155, 0.9723, 0.6907], ["Be", 0.0329, 0.2159, 0.7518], ["Ga", 0.1748, 0.5198, 0.6611], ["Be", 0.1246, 0.9378, 0.8857], ["O", 0.656, 0.7997, 0.9593], ["Be", 0.2427, 0.413, 0.7581], ["O", 0.5159, 0.1863, 0.6878], ["Be", 0.6582, 0.8975, 0.8515], ["O", 0.5284, 0.0036, 0.6444], ["Ga", 0.7928, 0.9892, 0.6685], ["O", 0.7847, 0.2705, 0.8423], ["O", 0.9755, 0.5181, 0.9615], ["Be", 0.0726, 0.2363, 0.8435], ["O", 0.4167, 0.7369, 0.8084], ["O", 0.3449, 0.3674, 0.7781], ["O", 0.7089, 0.43, 0.7996], ["O", 0.6947, 0.7838, 0.7265], ["O", 0.3846, 0.1943, 0.7313], ["O", 0.9654, 0.8397, 0.7375], ["O", 0.4743, 0.2776, 0.9123], ["O", 0.5102, 0.7373, 0.9096], ["O", 0.0359, 0.0945, 0.7723], ["Be", 0.4592, 0.0612, 0.6656], ["Be", 0.0225, 0.2152, 0.6563], ["Be", 0.2177, 0.6464, 0.7546], ["O", 0.529, 0.1683, 0.8589], ["O", 0.2131, 0.4823, 0.6963], ["O", 0.8105, 0.1647, 0.9629], ["O", 0.3748, 0.728, 0.9595], ["Ga", 0.9149, 0.9865, 0.8849], ["O", 0.9871, 0.6458, 0.6951], ["Be", 0.4848, 0.6676, 0.8255], ["O", 0.8737, 0.3311, 0.7845], ["O", 0.5016, 0.0027, 0.9601], ["O", 0.4585, 0.5317, 0.7051], ["Be", 0.4194, 0.4401, 0.6778], ["O", 0.0172, 0.5225, 0.647], ["O", 0.6578, 0.9717, 0.6936], ["Be", 0.2388, 0.0096, 0.9431], ["O", 0.8502, 0.1808, 0.6478], ["O", 0.2896, 0.2942, 0.681], ["Be", 0.0014, 0.4736, 0.9307], ["Ga", 0.6144, 0.5902, 0.7256], ["O", 0.8956, 0.7764, 0.7974], ["O", 0.9466, 0.1644, 0.8223], ["Ga", 0.8263, 0.8292, 0.9425], ["Be", 0.9321, 0.6128, 0.9434], ["O", 0.8592, 0.344, 0.6941], ["O", 0.485, 0.9849, 0.7381], ["O", 0.6539, 0.8409, 0.6469], ["O", 0.8473, 0.6422, 0.6471], ["O", 0.579, 0.74, 0.8518], ["Be", 0.3716, 0.8592, 0.7173], ["O", 0.14, 0.5918, 0.7841]]}, "structure_after_r2scan": {"lattice_angstrom": [[9.567, 5.524, 0.0], [-9.567, 5.524, 0.0], [0.0, 0.0, 46.17]], "sites_fractional": [["Ga", 0.0011, 0.5007, 0.6066], ["Ga", 0.163, 0.8281, 0.6079], ["Ga", 0.0033, 0.007, 0.6081], ["Ga", 0.1684, 0.3366, 0.6048], ["Ga", 0.3377, 0.6706, 0.6065], ["Ga", 0.3335, 0.1547, 0.6107], ["Ga", 0.5013, 0.4955, 0.6097], ["Ga", 0.6653, 0.8319, 0.6075], ["Ga", 0.5023, 0.9987, 0.6056], ["Ga", 0.6728, 0.3326, 0.6069], ["Ga", 0.8364, 0.6672, 0.6076], ["Ga", 0.8328, 0.1669, 0.6066], ["N", 0.1685, 0.6659, 0.593], ["N", 0.3311, 0.9931, 0.5935], ["N", 0.1745, 0.169, 0.5946], ["N", 0.3403, 0.5026, 0.5942], ["N", 0.5022, 0.8328, 0.5924], ["N", 0.4993, 0.3267, 0.5959], ["N", 0.6663, 0.6635, 0.595], ["N", 0.8338, 0.0, 0.5939], ["N", 0.6684, 0.1669, 0.5927], ["N", 0.8356, 0.5014, 0.5927], ["N", 0.9995, 0.8376, 0.5943], ["N", 0.9975, 0.333, 0.5922], ["Ga", 0.1669, 0.6669, 0.5512], ["Ga", 0.3326, 0.9991, 0.5516], ["Ga", 0.1684, 0.1664, 0.5519], ["Ga", 0.3353, 0.501, 0.5516], ["Ga", 0.5003, 0.8333, 0.5509], ["Ga", 0.4992, 0.3318, 0.5526], ["Ga", 0.6665, 0.666, 0.5522], ["Ga", 0.8334, 0.9999, 0.5516], ["Ga", 0.6673, 0.1671, 0.5509], ["Ga", 0.8339, 0.5003, 0.5511], ["Ga", 0.9998, 0.834, 0.5518], ["Ga", 0.999, 0.3335, 0.5507], ["N", 0.0, 0.5, 0.5376], ["N", 0.1667, 0.8333, 0.5376], ["N", 0.0, 0.0, 0.5376], ["N", 0.1667, 0.3333, 0.5376], ["N", 0.3333, 0.6667, 0.5376], ["N", 0.3333, 0.1667, 0.5376], ["N", 0.5, 0.5, 0.5376], ["N", 0.6667, 0.8333, 0.5376], ["N", 0.5, 0.0, 0.5376], ["N", 0.6667, 0.3333, 0.5376], ["N", 0.8333, 0.6667, 0.5376], ["N", 0.8333, 0.1667, 0.5376], ["Ga", 0.0, 0.5, 0.4952], ["Ga", 0.1667, 0.8333, 0.4952], ["Ga", 0.0, 0.0, 0.4952], ["Ga", 0.1667, 0.3333, 0.4952], ["Ga", 0.3333, 0.6667, 0.4952], ["Ga", 0.3333, 0.1667, 0.4952], ["Ga", 0.5, 0.5, 0.4952], ["Ga", 0.6667, 0.8333, 0.4952], ["Ga", 0.5, 0.0, 0.4952], ["Ga", 0.6667, 0.3333, 0.4952], ["Ga", 0.8333, 0.6667, 0.4952], ["Ga", 0.8333, 0.1667, 0.4952], ["N", 0.1667, 0.6667, 0.4813], ["N", 0.3333, 1.0, 0.4813], ["N", 0.1667, 0.1667, 0.4813], ["N", 0.3333, 0.5, 0.4813], ["N", 0.5, 0.8333, 0.4813], ["N", 0.5, 0.3333, 0.4813], ["N", 0.6667, 0.6667, 0.4813], ["N", 0.8333, 1.0, 0.4813], ["N", 0.6667, 0.1667, 0.4813], ["N", 0.8333, 0.5, 0.4813], ["N", 0.0, 0.8333, 0.4813], ["N", 1.0, 0.3333, 0.4813], ["Ga", 0.1667, 0.6667, 0.4389], ["Ga", 0.3333, 1.0, 0.4389], ["Ga", 0.1667, 0.1667, 0.4389], ["Ga", 0.3333, 0.5, 0.4389], ["Ga", 0.5, 0.8333, 0.4389], ["Ga", 0.5, 0.3333, 0.4389], ["Ga", 0.6667, 0.6667, 0.4389], ["Ga", 0.8333, 1.0, 0.4389], ["Ga", 0.6667, 0.1667, 0.4389], ["Ga", 0.8333, 0.5, 0.4389], ["Ga", 0.0, 0.8333, 0.4389], ["Ga", 1.0, 0.3333, 0.4389], ["N", 0.0, 0.5, 0.4251], ["N", 0.1667, 0.8333, 0.4251], ["N", 0.0, 0.0, 0.4251], ["N", 0.1667, 0.3333, 0.4251], ["N", 0.3333, 0.6667, 0.4251], ["N", 0.3333, 0.1667, 0.4251], ["N", 0.5, 0.5, 0.4251], ["N", 0.6667, 0.8333, 0.4251], ["N", 0.5, 0.0, 0.4251], ["N", 0.6667, 0.3333, 0.4251], ["N", 0.8333, 0.6667, 0.4251], ["N", 0.8333, 0.1667, 0.4251], ["Ga", 0.0, 0.5, 0.3827], ["Ga", 0.1667, 0.8333, 0.3827], ["Ga", 0.0, 0.0, 0.3827], ["Ga", 0.1667, 0.3333, 0.3827], ["Ga", 0.3333, 0.6667, 0.3827], ["Ga", 0.3333, 0.1667, 0.3827], ["Ga", 0.5, 0.5, 0.3827], ["Ga", 0.6667, 0.8333, 0.3827], ["Ga", 0.5, 0.0, 0.3827], ["Ga", 0.6667, 0.3333, 0.3827], ["Ga", 0.8333, 0.6667, 0.3827], ["Ga", 0.8333, 0.1667, 0.3827], ["N", 0.1667, 0.6667, 0.3688], ["N", 0.3333, 1.0, 0.3688], ["N", 0.1667, 0.1667, 0.3688], ["N", 0.3333, 0.5, 0.3688], ["N", 0.5, 0.8333, 0.3688], ["N", 0.5, 0.3333, 0.3688], ["N", 0.6667, 0.6667, 0.3688], ["N", 0.8333, 1.0, 0.3688], ["N", 0.6667, 0.1667, 0.3688], ["N", 0.8333, 0.5, 0.3688], ["N", 0.0, 0.8333, 0.3688], ["N", 1.0, 0.3333, 0.3688], ["H", 0.3333, 1.0, 0.3467], ["H", 0.1667, 0.1667, 0.3467], ["H", 0.3333, 0.5, 0.3467], ["H", 0.5, 0.8333, 0.3467], ["H", 0.6667, 0.6667, 0.3467], ["H", 0.6667, 0.1667, 0.3467], ["H", 0.8333, 0.5, 0.3467], ["H", 0.0, 0.8333, 0.3467], ["H", 1.0, 0.3333, 0.3467], ["Ga", 0.9967, 0.5016, 0.9999], ["Ga", 0.1708, 0.8372, 0.9982], ["Ga", 0.9968, 0.0033, 0.9996], ["Ga", 0.1619, 0.3318, 0.0046], ["Ga", 0.3375, 0.6724, 0.9984], ["Ga", 0.3282, 0.1619, 0.0017], ["Ga", 0.4998, 0.494, 0.9985], ["Ga", 0.6651, 0.8318, 0.9992], ["Ga", 0.5023, 0.0027, 0.0013], ["Ga", 0.6628, 0.3331, 0.9997], ["Ga", 0.8356, 0.6679, 0.9989], ["Ga", 0.8281, 0.1655, 0.0027], ["N", 0.1683, 0.6687, 0.0126], ["N", 0.3343, 0.9993, 0.0146], ["N", 0.1631, 0.1636, 0.0159], ["N", 0.336, 0.5035, 0.0124], ["N", 0.5028, 0.8357, 0.0144], ["N", 0.4963, 0.3297, 0.0145], ["N", 0.6656, 0.663, 0.0126], ["N", 0.8286, 0.9981, 0.0148], ["N", 0.6641, 0.1695, 0.0148], ["N", 0.8288, 0.5, 0.0138], ["N", 0.0032, 0.8364, 0.0125], ["N", 0.9955, 0.3357, 0.0149], ["Ga", 0.1674, 0.6675, 0.0553], ["Ga", 0.3332, 0.9995, 0.0564], ["Ga", 0.1659, 0.165, 0.0572], ["Ga", 0.3353, 0.502, 0.0557], ["Ga", 0.5009, 0.8337, 0.0561], ["Ga", 0.4998, 0.333, 0.0563], ["Ga", 0.6667, 0.666, 0.0554], ["Ga", 0.8325, 0.999, 0.0564], ["Ga", 0.6657, 0.1671, 0.0567], ["Ga", 0.8323, 0.5001, 0.0559], ["Ga", 0.001, 0.8339, 0.0553], ["Ga", 0.9988, 0.3341, 0.0569], ["N", 0.0, 0.5, 0.0701], ["N", 0.1667, 0.8333, 0.0701], ["N", 0.0, 0.0, 0.0701], ["N", 0.1667, 0.3333, 0.0701], ["N", 0.3333, 0.6667, 0.0701], ["N", 0.3333, 0.1667, 0.0701], ["N", 0.5, 0.5, 0.0701], ["N", 0.6667, 0.8333, 0.0701], ["N", 0.5, 0.0, 0.0701], ["N", 0.6667, 0.3333, 0.0701], ["N", 0.8333, 0.6667, 0.0701], ["N", 0.8333, 0.1667, 0.0701], ["Ga", 0.0, 0.5, 0.1125], ["Ga", 0.1667, 0.8333, 0.1125], ["Ga", 0.0, 0.0, 0.1125], ["Ga", 0.1667, 0.3333, 0.1125], ["Ga", 0.3333, 0.6667, 0.1125], ["Ga", 0.3333, 0.1667, 0.1125], ["Ga", 0.5, 0.5, 0.1125], ["Ga", 0.6667, 0.8333, 0.1125], ["Ga", 0.5, 0.0, 0.1125], ["Ga", 0.6667, 0.3333, 0.1125], ["Ga", 0.8333, 0.6667, 0.1125], ["Ga", 0.8333, 0.1667, 0.1125], ["N", 0.1667, 0.6667, 0.1264], ["N", 0.3333, 1.0, 0.1264], ["N", 0.1667, 0.1667, 0.1264], ["N", 0.3333, 0.5, 0.1264], ["N", 0.5, 0.8333, 0.1264], ["N", 0.5, 0.3333, 0.1264], ["N", 0.6667, 0.6667, 0.1264], ["N", 0.8333, 1.0, 0.1264], ["N", 0.6667, 0.1667, 0.1264], ["N", 0.8333, 0.5, 0.1264], ["N", 0.0, 0.8333, 0.1264], ["N", 1.0, 0.3333, 0.1264], ["Ga", 0.1667, 0.6667, 0.1688], ["Ga", 0.3333, 1.0, 0.1688], ["Ga", 0.1667, 0.1667, 0.1688], ["Ga", 0.3333, 0.5, 0.1688], ["Ga", 0.5, 0.8333, 0.1688], ["Ga", 0.5, 0.3333, 0.1688], ["Ga", 0.6667, 0.6667, 0.1688], ["Ga", 0.8333, 1.0, 0.1688], ["Ga", 0.6667, 0.1667, 0.1688], ["Ga", 0.8333, 0.5, 0.1688], ["Ga", 0.0, 0.8333, 0.1688], ["Ga", 1.0, 0.3333, 0.1688], ["N", 0.0, 0.5, 0.1826], ["N", 0.1667, 0.8333, 0.1826], ["N", 0.0, 0.0, 0.1826], ["N", 0.1667, 0.3333, 0.1826], ["N", 0.3333, 0.6667, 0.1826], ["N", 0.3333, 0.1667, 0.1826], ["N", 0.5, 0.5, 0.1826], ["N", 0.6667, 0.8333, 0.1826], ["N", 0.5, 0.0, 0.1826], ["N", 0.6667, 0.3333, 0.1826], ["N", 0.8333, 0.6667, 0.1826], ["N", 0.8333, 0.1667, 0.1826], ["Ga", 0.0, 0.5, 0.225], ["Ga", 0.1667, 0.8333, 0.225], ["Ga", 0.0, 0.0, 0.225], ["Ga", 0.1667, 0.3333, 0.225], ["Ga", 0.3333, 0.6667, 0.225], ["Ga", 0.3333, 0.1667, 0.225], ["Ga", 0.5, 0.5, 0.225], ["Ga", 0.6667, 0.8333, 0.225], ["Ga", 0.5, 0.0, 0.225], ["Ga", 0.6667, 0.3333, 0.225], ["Ga", 0.8333, 0.6667, 0.225], ["Ga", 0.8333, 0.1667, 0.225], ["N", 0.1667, 0.6667, 0.2389], ["N", 0.3333, 1.0, 0.2389], ["N", 0.1667, 0.1667, 0.2389], ["N", 0.3333, 0.5, 0.2389], ["N", 0.5, 0.8333, 0.2389], ["N", 0.5, 0.3333, 0.2389], ["N", 0.6667, 0.6667, 0.2389], ["N", 0.8333, 1.0, 0.2389], ["N", 0.6667, 0.1667, 0.2389], ["N", 0.8333, 0.5, 0.2389], ["N", 0.0, 0.8333, 0.2389], ["N", 1.0, 0.3333, 0.2389], ["H", 0.3333, 1.0, 0.261], ["H", 0.1667, 0.1667, 0.261], ["H", 0.3333, 0.5, 0.261], ["H", 0.5, 0.8333, 0.261], ["H", 0.6667, 0.6667, 0.261], ["H", 0.6667, 0.1667, 0.261], ["H", 0.8333, 0.5, 0.261], ["H", 0.0, 0.8333, 0.261], ["H", 1.0, 0.3333, 0.261], ["O", 0.8985, 0.2099, 0.7378], ["Ga", 0.6871, 0.4914, 0.6631], ["O", 0.6946, 0.1823, 0.9064], ["O", 0.9733, 0.5841, 0.9133], ["Ga", 0.775, 0.152, 0.812], ["Be", 0.2995, 0.3662, 0.8798], ["Be", 0.0624, 0.6547, 0.8871], ["O", 0.0974, 0.3402, 0.7779], ["O", 0.6867, 0.0814, 0.7766], ["Be", 0.303, 0.0106, 0.7986], ["O", 0.7634, 0.0054, 0.8714], ["O", 0.1413, 0.2988, 0.9659], ["O", 0.1579, 0.616, 0.8669], ["Be", 0.4952, 0.2868, 0.8773], ["O", 0.3271, 0.0877, 0.6494], ["O", 0.1788, 0.2836, 0.7341], ["Be", 0.0316, 0.4325, 0.7848], ["O", 0.3302, 0.2429, 0.8685], ["Be", 0.361, 0.8615, 0.9541], ["O", 0.2958, 0.5706, 0.7475], ["Ga", 0.8411, 0.4818, 0.7163], ["O", 0.4202, 0.5129, 0.8731], ["Ga", 0.6551, 0.1603, 0.9431], ["Ga", 0.0138, 0.9223, 0.7751], ["O", 0.8735, 0.8365, 0.9052], ["Ga", 0.2544, 0.1922, 0.758], ["O", 0.4773, 0.5217, 0.8179], ["Be", 0.259, 0.6228, 0.8051], ["Be", 0.9935, 0.6586, 0.66], ["Be", 0.217, 0.1341, 0.8447], ["Be", 0.5266, 0.0047, 0.7708], ["O", 0.0086, 0.0621, 0.647], ["Be", 0.8063, 0.2983, 0.6625], ["O", 0.3661, 0.8905, 0.849], ["O", 0.6019, 0.4313, 0.8592], ["Be", 0.4933, 0.4842, 0.7858], ["Be", 0.0298, 0.9938, 0.6759], ["O", 0.2249, 0.8736, 0.9584], ["O", 0.2182, 0.0341, 0.9111], ["O", 0.0148, 0.2226, 0.6893], ["Ga", 0.3298, 0.1677, 0.6912], ["O", 0.4224, 0.9792, 0.7949], ["O", 0.6378, 0.3089, 0.9594], ["O", 0.6924, 0.5073, 0.703], ["O", 0.6182, 0.9942, 0.8319], ["Be", 0.0592, 0.2017, 0.7989], ["O", 0.4374, 0.7624, 0.7072], ["O", 0.4778, 0.4352, 0.9591], ["O", 0.2449, 0.3042, 0.9114], ["Be", 0.5167, 0.5006, 0.8506], ["O", 0.2184, 0.7692, 0.7339], ["Ga", 0.4829, 0.8461, 0.6677], ["O", 0.35, 0.9163, 0.6843], ["Ga", 0.6794, 0.1264, 0.8699], ["O", 0.1392, 0.3579, 0.6426], ["O", 0.8886, 0.9248, 0.6899], ["O", 0.1334, 0.3471, 0.8689], ["Ga", 0.2946, 0.311, 0.9484], ["O", 0.8659, 0.5434, 0.7544], ["Be", 0.5392, 0.3453, 0.9413], ["Ga", 0.5351, 0.1686, 0.7268], ["O", 0.7103, 0.3465, 0.6467], ["O", 0.1237, 0.8042, 0.647], ["Ga", 0.9706, 0.1924, 0.9446], ["Be", 0.5141, 0.7518, 0.941], ["Be", 0.2926, 0.3991, 0.8133], ["O", 0.614, 0.5641, 0.7644], ["O", 0.1233, 0.8078, 0.8778], ["Be", 0.6005, 0.85, 0.7146], ["O", 0.5204, 0.4797, 0.6505], ["Be", 0.777, 0.3948, 0.7727], ["Be", 0.3472, 0.592, 0.7146], ["O", 0.2872, 0.0607, 0.8283], ["O", 0.0386, 0.3721, 0.9235], ["Be", 0.5019, 0.6709, 0.8821], ["Be", 0.3927, 0.0416, 0.8466], ["Be", 0.4516, 0.8939, 0.8204], ["O", 0.2095, 0.0149, 0.7734], ["Ga", 0.789, 0.6145, 0.7813], ["Ga", 0.6702, 0.3492, 0.8358], ["O", 0.3396, 0.6792, 0.6469], ["O", 0.8578, 0.689, 0.9584], ["Be", 0.2309, 0.7805, 0.862], ["Be", 0.3053, 0.1929, 0.9021], ["Be", 0.8489, 0.8584, 0.7195], ["Be", 0.9185, 0.2574, 0.7071], ["O", 0.6994, 0.2897, 0.7445], ["O", 0.9572, 0.0047, 0.9608], ["Be", 0.0878, 0.2998, 0.9015], ["Be", 0.7884, 0.2138, 0.7579], ["O", 0.9798, 0.1414, 0.9081], ["Be", 0.2287, 0.9268, 0.6662], ["Be", 0.1778, 0.4974, 0.8554], ["Ga", 0.0853, 0.803, 0.7181], ["Be", 0.1738, 0.3215, 0.7004], ["O", 0.2945, 0.1473, 0.9621], ["O", 0.0722, 0.0248, 0.8638], ["O", 0.2309, 0.4958, 0.8241], ["O", 0.1866, 0.2406, 0.823], ["O", 0.1518, 0.9763, 0.6908], ["Be", 0.0294, 0.2198, 0.7518], ["Ga", 0.1722, 0.5241, 0.6613], ["Be", 0.1195, 0.9402, 0.8858], ["O", 0.6574, 0.8025, 0.9593], ["Be", 0.2389, 0.4167, 0.758], ["O", 0.5133, 0.1902, 0.6877], ["Be", 0.6552, 0.9011, 0.851], ["O", 0.5247, 0.0064, 0.6446], ["Ga", 0.7896, 0.9909, 0.6687], ["O", 0.782, 0.2742, 0.8423], ["O", 0.9774, 0.5241, 0.9616], ["Be", 0.0695, 0.2405, 0.8433], ["O", 0.4132, 0.7402, 0.8083], ["O", 0.3413, 0.3714, 0.778], ["O", 0.7041, 0.4334, 0.7995], ["O", 0.6914, 0.788, 0.7263], ["O", 0.3805, 0.1978, 0.7312], ["O", 0.9613, 0.8428, 0.7373], ["O", 0.4728, 0.2804, 0.9122], ["O", 0.51, 0.7388, 0.9098], ["O", 0.0327, 0.0984, 0.7721], ["Be", 0.4557, 0.0646, 0.6657], ["Be", 0.0197, 0.2187, 0.6564], ["Be", 0.2146, 0.6503, 0.7546], ["O", 0.527, 0.1721, 0.859], ["O", 0.2083, 0.4862, 0.6966], ["O", 0.8109, 0.1685, 0.9629], ["O", 0.3763, 0.7302, 0.9597], ["Ga", 0.9121, 0.991, 0.8845], ["O", 0.9828, 0.6467, 0.6953], ["Be", 0.4817, 0.671, 0.8253], ["O", 0.8699, 0.3354, 0.7845], ["O", 0.5022, 0.0041, 0.9602], ["O", 0.4558, 0.5376, 0.7046], ["Be", 0.4169, 0.4446, 0.6776], ["O", 0.016, 0.5274, 0.647], ["O", 0.6548, 0.9754, 0.6936], ["Be", 0.2386, 0.0108, 0.9429], ["O", 0.8465, 0.182, 0.6478], ["O", 0.287, 0.2992, 0.6811], ["Be", 0.0046, 0.4808, 0.9308], ["Ga", 0.6111, 0.5942, 0.7255], ["O", 0.8936, 0.7809, 0.7974], ["O", 0.9435, 0.1685, 0.8222], ["Ga", 0.8286, 0.8339, 0.9422], ["Be", 0.9326, 0.6168, 0.9433], ["O", 0.8537, 0.3444, 0.694], ["O", 0.4814, 0.9896, 0.7381], ["O", 0.6513, 0.8437, 0.6469], ["O", 0.8437, 0.6426, 0.6473], ["O", 0.5759, 0.7434, 0.8516], ["Be", 0.368, 0.8637, 0.7176], ["O", 0.1364, 0.5957, 0.7841]]}, "definitions": "The barrier for holes is the channel's valence edge less the insulator's, and that for electrons is the insulator's conduction edge less the channel's. By our own rule, the glass's valence edge passes over one filled level for every 20 anions, which in oxides usually puts it 0.2 to 0.7 eV under the highest, and with nitrogen can put it further. Its conduction edge passes over up to as many empty levels that are spread over fewer than ten atoms.", "run_times": ["r²SCAN and HSE06 on the channel's crystal (4 atoms): 11 s on 16 vCPUs (Intel Xeon).", "melt, quench and vibrations of the glass with PET-MAD, 6 runs (142 atoms): 1,276 to 2,958 s each on 4 vCPUs (AMD EPYC, Intel Xeon).", "r²SCAN relaxation of the glass in the DFT code, 6 runs (142 atoms): 144 to 453 s each on 16 vCPUs (AMD EPYC).", "levels of the glass in the DFT code, once with HSE06 and twice with dielectric-dependent PBE0, 6 runs (142 atoms): 230 to 778 s each on 16 vCPUs (AMD EPYC, Intel Xeon).", "melt and quench of the insulator on the channel with PET-MAD, 10 runs (321 atoms): 664 to 4,198 s each on 16 vCPUs (AMD EPYC, Intel Xeon).", "r²SCAN relaxation of the stack in the DFT code, 10 runs (411 atoms): 294 to 459 s each on 16 vCPUs (AMD EPYC, Intel Xeon)."]}